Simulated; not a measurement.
{"formula": "PbCrAsO6", "space_group": "P312", "property": "refractive index and optical absorption", "method": {"name": "r²SCAN+U by independent particles, moved to HSE06's gap, without excitons, local fields, phonons or spin–orbit coupling", "program": "dft", "known_error": "We have no test on magnets, and in our tests on 54 other crystals with direct gaps over 1.2 eV, it missed the refractive index measured below the gap by 3% on average."}, "notes": ["HSE06 can hold up moments and open a false gap in a compound that is really a metal, as many with one d electron or a mixed valence are.", "The onsets share the error of HSE06's gap. In our tests on 44 magnetic insulators of 3d metals, HSE06 missed the measured gap, mostly an edge of absorption, by 0.7 eV on average, and was usually too wide.", "The remaining notes are on the crystal's structure and ground state.", "r²SCAN+U can choose the wrong magnetic order, or give one to a crystal that really has none."], "caution": "Some of these results are doubtful; see the notes after them.", "values": {"refractive_index_at_long_wavelengths": 2.84, "electronic_permittivity": 8.07, "refractive_index_at_589_nm": 1.98, "refractive_index_at_589_nm_by_polarisation": {"across c": 2.19, "along c": 1.67}, "birefringence_at_long_wavelengths": 0.318, "birefringence_at_589_nm": 0.514, "abbe_number": null, "onset_of_direct_absorption_at_1_per_μm_eV": 1.03, "onset_above_band_gap_eV": 0.05, "onset_of_direct_absorption_at_10_per_μm_eV": 1.49, "direct_absorption_at_589_nm_per_μm": 30, "efficiency_of_an_ideal_solar_cell_0.5_μm_thick_by_direct_absorption_percent": 29.7}, "structure": {"cell": {"a": 4.949, "c": 5.279}, "sites": [["Pb", "1a", 0, 0, 0], ["Cr", "1d", "1/3", "2/3", 0.5], ["As", "1f", "2/3", "1/3", 0.5], ["O", "6l", 0.397, 0.0044, 0.6986]], "relaxed_in": "r²SCAN+U (U = 1 eV on Cr)", "starting_structure": "a calculated one from the Alexandria database"}, "ground_state": {"method": "r²SCAN+U", "program": "dft", "energy_above_hull_meV_per_atom": 93, "magnetic_order": "antiferromagnetic"}, "notes_on_the_results": {"notes": ["Those differ slightly, which adds to the error of any difference between the runs, and can by itself fail a check.", "Every transition is moved up by 0.75 eV, which makes the least direct gap 0.99 eV, as in HSE06. That is also its band gap, to within 0.02 eV.", "The transition across r²SCAN+U's least direct gap is weak: its Kane energy 2|p|²/m is 0.02 eV, as a mean over polarisations (0.03 across c and 0.00 along c). That is summed over the 2 transitions within about 0.03 eV of the lowest. No transition at that point up to 3.0 eV higher has a mean Kane energy of 1 eV.", "Up to 8 eV, the mean ε₂, smoothed by 0.1 eV, has peaks of 8.3 at 1.8 eV, 5.2 at 3.0 eV and 5.9 at 6.7 eV.", "Light of 589 nm lies above the direct gap, so the index there is the real part of a complex one, which we haven't tested and which can change fast with the wavelength. The mean index doesn't rise from 656 nm to 486, where it is 2.89 and 2.27, so it has no Abbe number.", "Sunlight (AM1.5G) offers 49.2 mA/cm² above the band gap of 0.98 eV, of which a film 500 nm thick on a mirror, with no reflection at its front, absorbs 46.6. With only the radiative loss of a perfect absorber with that gap, a film's efficiency would be 29.7%. That is as uncertain as the absorption near the edge.", "The shift exceeds the gap that it corrects, so the strength of the absorption near the edge is uncertain. Where that absorption is strong, the index is uncertain too, even at long wavelengths. In a magnet one shift for all transitions is crude, and those within an ion's own shell, which colour many such crystals, are missing. If p, d or f levels of Pb form a band edge, spin–orbit coupling mixes them, which can brighten a weak or forbidden transition, though not one that parity forbids.", "The remaining notes are on the crystal's structure and ground state.", "Started from a learned potential's guess instead, DFT relaxes the crystal into another form, with space group P312 and 10.98 Å³ per atom, which is 25 meV per atom lower, and which the energy above the hull doesn't count.", "In our tests on oxides of tetravalent or pentavalent Cr, so narrow a gap in r²SCAN with a U was typically a quarter of HSE06's. So it may be several times too narrow, though the only one that we could set against measurement was too wide."]}, "run_times": {"this_property": ["HSE06 single point with band energies, 3 runs (18 atoms, 48 k-points, spin-polarised): from 86 s (bands at 3 k-points) to 2.1 min (bands at 5 k-points) on 16 vCPUs (Intel Xeon), summing to 5.3 min.", "PBEsol+U single point, 2 runs (18 atoms, 12 k-points, spin-polarised): 12 to 15 s each on 4 vCPUs (Intel Xeon).", "PBEsol+U search for the lowest filling of the orbitals (18 atoms, 12 k-points, spin-polarised, light settings): 2.9 min on 4 vCPUs (Intel Xeon).", "PBEsol+U single point, 4 runs (18 atoms, 12 k-points, spin-polarised): 15 to 17 s each on 4 vCPUs (Intel Xeon), summing to 64 s.", "r²SCAN+U single point with independent-particle optics (18 atoms, 500 k-points, 140 bands, k·p interpolation between the k-points, spin-polarised): 81 s on 16 vCPUs (Intel Xeon).", "r²SCAN+U single point with independent-particle optics (18 atoms, 500 k-points, 1 k-point for the optics, 31 empty bands, spin-polarised): 43 s on 16 vCPUs (Intel Xeon).", "Together these used 2.2 vCPU-hours."]}}